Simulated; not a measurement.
{"series": "Loss of H from TiH3Z as a radical, in the gas", "what_changes": "the ligand Z, which stays", "about": "These values are gathered from the members' own records, and the series may have further members that aren't given here. A pair of members is compared in the methods that have both. The methods disagree on it if two put it in opposite orders, each by more than any stated margin, and it's otherwise too close to tell if one is within that margin. Signs are counted likewise. A percentage is null where the mean size is within the margin. Agreement between methods doesn't show that they're right.", "quantities": [{"quantity": "the reaction's enthalpy at 298 K, in kJ/mol", "methods_and_checks": ["Single points, in Gaussian bases, on PBE0-D3(BJ) structures, with shared vibrational and spin–orbit terms. CCSD(T) is in a triple-zeta basis, with MP2's correction to quadruple zeta. A member may never have been made. The check that follows covers only the members that are marked as within it. On 30 measured transition metals' bond enthalpies (nearly all to F, Cl or methyl, and none of them to Zr or Hf), ωB97M-V is off by a mean of 18 kJ/mol (4.8%), and passes the marks that were set beforehand."], "members": [{"member": "TiCpH3 (Z = Cp)", "ωB97M-V": 227.2, "PBE0-D3(BJ)": 224.2, "r²SCAN-D4": 246.8, "ωB97M(2)": 237.3, "CCSD(T)": 245.3}, {"member": "Ti(MeCp)H3 (Z = MeCp, methylcyclopentadienyl)", "ωB97M-V": 230.3, "PBE0-D3(BJ)": 227.3, "r²SCAN-D4": 249.7, "ωB97M(2)": 240.8, "CCSD(T)": 248.3}, {"member": "Ti(C5Me5)H3 (Z = C5Me5, pentamethylcyclopentadienyl)", "note": "In PBE0-D3(BJ), Ti(C5Me5)H2 keeps 1 stray imaginary mode, of up to 68i cm⁻¹, which pushing the atoms that way didn't remove.", "ωB97M-V": 237.1, "PBE0-D3(BJ)": 232.9, "r²SCAN-D4": 256.5, "ωB97M(2)": 248.7, "CCSD(T)": 254.4}, {"member": "TiH4 (Z = H)", "ωB97M-V": 224.4, "PBE0-D3(BJ)": 218.7, "r²SCAN-D4": 241.4, "ωB97M(2)": 223.3, "CCSD(T)": 235.5}], "agreement": {"margin": 4.0, "all methods": {"on_each_member's_sign": {"agree": 4, "disagree": 0}, "on_each_pair's_order": {"agree": 4, "disagree": 0, "too_close_to_tell": 2}}, "PBE0-D3(BJ) against ωB97M-V": {"on_each_member's_sign": {"agree": 4, "disagree": 0}, "on_each_pair's_order": {"agree": 4, "disagree": 0, "too_close_to_tell": 2}, "mean_difference": -3.98, "mean_absolute_difference_as_percent_of_the_mean_size": 1.7, "mean_absolute_difference_in_changes_between_members_as_percent_of_their_mean_size": 22.6}, "r²SCAN-D4 against ωB97M-V": {"on_each_member's_sign": {"agree": 4, "disagree": 0}, "on_each_pair's_order": {"agree": 4, "disagree": 0, "too_close_to_tell": 2}, "mean_difference": 18.9, "mean_absolute_difference_as_percent_of_the_mean_size": 8.2, "mean_absolute_difference_in_changes_between_members_as_percent_of_their_mean_size": 18.9}, "ωB97M(2) against ωB97M-V": {"on_each_member's_sign": {"agree": 4, "disagree": 0}, "on_each_pair's_order": {"agree": 4, "disagree": 0, "too_close_to_tell": 2}, "mean_difference": 7.78, "mean_absolute_difference_as_percent_of_the_mean_size": 3.6, "mean_absolute_difference_in_changes_between_members_as_percent_of_their_mean_size": 93.4}, "CCSD(T) against ωB97M-V": {"on_each_member's_sign": {"agree": 4, "disagree": 0}, "on_each_pair's_order": {"agree": 4, "disagree": 0, "too_close_to_tell": 2}, "mean_difference": 16.1, "mean_absolute_difference_as_percent_of_the_mean_size": 7.0, "mean_absolute_difference_in_changes_between_members_as_percent_of_their_mean_size": 52.7}}}, {"quantity": "the length of the bond that breaks, in Å", "methods_and_checks": ["Relaxed in PBE0-D3(BJ), in the DFT code. On 33 measured gas-phase bond lengths, PBE0-D3(BJ) is off by a mean of 0.009 Å (0.5%), and passes the marks that were set beforehand."], "members": [{"member": "TiCpH3 (Z = Cp)", "PBE0-D3(BJ)": 1.711}, {"member": "Ti(MeCp)H3 (Z = MeCp, methylcyclopentadienyl)", "PBE0-D3(BJ)": 1.714}, {"member": "Ti(C5Me5)H3 (Z = C5Me5, pentamethylcyclopentadienyl)", "PBE0-D3(BJ)": 1.722}, {"member": "TiH4 (Z = H)", "PBE0-D3(BJ)": 1.694}]}]}